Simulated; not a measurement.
{"formula": "Rb2GdTbS4", "space_group": "P-3m1", "property": "refractive index and optical absorption", "method": {"name": "r²SCAN+rVV10 by independent particles, moved to HSE06's gap, without excitons, local fields, phonons or spin–orbit coupling", "program": "our DFT code", "known_error": "We have no test on magnets or with 4f electrons held in the core, and in our tests on 54 other crystals with direct gaps over 1.2 eV, it missed the refractive index measured below the gap by 3% on average."}, "notes": ["Spin–orbit coupling, which is left out, may lower the onsets.", "The onsets share the error of HSE06's gap. In our tests on six semiconductors with 4f electrons in the core, HSE06's gap was narrower than the measured one, mostly an edge of absorption, by 0.35 eV on average and by up to 0.6.", "The remaining notes are on the crystal's structure and ground state.", "Tb is calculated as trivalent, with its 4f electrons held in the core, so their moment and levels are left out. Its PAW file is pslibrary's, regenerated with an added f projector that was set by agreement with VASP.", "The gap in r²SCAN+rVV10 is usually too narrow, but the 4f levels that are left out, above all Pr's and Tb's, can really lie inside a wide gap, and make the real one narrower still.", "r²SCAN+rVV10 can choose the wrong magnetic order, or give one to a crystal that really has none."], "caution": "Some of these results are doubtful; see the notes after them.", "structure": {"cell": {"a": 4.069, "c": 15.245}, "sites": [["Rb", "2d", "1/3", "2/3", 0.2506], ["Gd", "1a", 0, 0, 0], ["Tb", "1b", 0, 0, 0.5], ["S", "2d", "1/3", "2/3", 0.5969], ["S", "2d", "1/3", "2/3", 0.9018]], "relaxed_in": "r²SCAN+rVV10", "starting_structure": "a calculated one from the Open Quantum Materials Database"}, "values": {"refractive_index_at_long_wavelengths": 2.17, "electronic_permittivity": 4.69, "refractive_index_at_589_nm": 2.27, "refractive_index_at_589_nm_by_polarisation": {"across c": 2.31, "along c": 2.19}, "birefringence_at_long_wavelengths": 0.091, "birefringence_at_589_nm": 0.116, "abbe_number": 15, "onset_of_direct_absorption_at_1_per_μm_eV": 3.7, "onset_above_band_gap_eV": 0.45, "onset_of_direct_absorption_at_10_per_μm_eV": 3.86, "direct_absorption_at_589_nm_per_μm": 0, "efficiency_of_an_ideal_solar_cell_0.5_μm_thick_by_direct_absorption_percent": 0.9}, "ground_state": {"method": "r²SCAN+rVV10", "program": "our DFT code", "energy_above_hull_meV_per_atom": 1, "magnetic_order_without_the_4f_moments_of_Tb": "antiferromagnetic"}, "notes_on_the_results": {"notes": ["Every transition is moved up by 0.59 eV, which makes the least direct gap 3.25 eV, as in HSE06. That is also its band gap.", "The transition across r²SCAN+rVV10's least direct gap is weak: its Kane energy 2|p|²/m is 0.13 eV, as a mean over polarisations (0.19 across c and 0.01 along c). That is summed over the 4 transitions within about 0.03 eV of the lowest. The first transition at that point whose mean Kane energy is 1 eV or more lies 0.56 eV higher.", "Direct absorption that is under 1 per μm, but can still matter in a thick piece, begins at the least direct gap of 3.25 eV.", "Some polarisation reaches 1 per μm at 3.52 eV, and at 3.79 eV all of them do, a spread of 0.27 eV. By axis, it is first reached at 3.66 eV across c and 3.79 eV along c.", "Up to 10 eV, the mean ε₂, smoothed by 0.1 eV, has peaks of 5.8 at 4.5 eV and 7.7 at 7.1 eV.", "In a magnet one shift for all transitions is crude, and those within an ion's own shell, which colour many such crystals, are missing. The 4f electrons of Tb are held in the core, so every transition from or to them is missing, and the real crystal can absorb light below these onsets. r²SCAN+rVV10 misplaces the f levels of Gd, so the transitions from or to them are unreliable.", "The order of its spins splits polarisations that the given structure makes alike, so the spread of the onsets is unsure, and the birefringence may owe something to that order."]}, "run_times": {"this_property": ["Our DFT code, HSE06 single point with band energies (16 atoms, 18 k-points, bands at 5 k-points, spin-polarised): 8.0 min on 16 vCPUs (Intel Xeon).", "Our DFT code, r²SCAN+rVV10 single point with independent-particle optics (16 atoms, 150 k-points, 184 bands, k·p interpolation between the k-points, spin-polarised): 3.4 min on 16 vCPUs (Intel Xeon).", "Our DFT code, r²SCAN+rVV10 single point with independent-particle optics (16 atoms, 150 k-points, 1 k-point for the optics, 68 empty bands, spin-polarised): 56 s on 16 vCPUs (Intel Xeon).", "Together these used 3.3 vCPU-hours."]}}